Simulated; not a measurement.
{"formula": "Ta2Co3Zn2", "space_group": "R-3m", "property": "altermagnetism and spin splitting", "method": {"name": "r²SCAN", "program": "dft", "known_error": "Its classing of a given order agreed with a second analysis for all 137 antiferromagnets in our tests, so it is as sure as the calculated order and structure."}, "notes": ["The values leave out spin–orbit coupling.", "The remaining notes are on the crystal's structure and ground state.", "r²SCAN puts the magnetic metals Cr, Fe and Co too low in energy beside many of their compounds, so one that has been made can seem unstable, most of all where that element is among its competing phases.", "r²SCAN can give a metal moments that are too large, or that the real one lacks, and can choose the wrong order."], "values": {"is_altermagnet": false, "largest_spin_moment_within_a_sphere_μB": 1.38}, "structure": {"cell": {"a": 4.214, "c": 19.042}, "sites": [["Ta", "6c", 0, 0, 0.3869], ["Co", "3a", 0, 0, 0], ["Co", "6c", 0, 0, 0.2596], ["Zn", "6c", 0, 0, 0.1325]], "relaxed_in": "r²SCAN", "starting_structure": "a calculated one from the Alexandria database"}, "ground_state": {"method": "r²SCAN", "program": "dft", "energy_above_hull_meV_per_atom": 123, "magnetic_order": "antiferromagnetic"}, "notes_on_the_results": {"notes": ["In the calculated order, spins are parallel out to 4.21 Å, and opposed in all of the Co1–Co1 pairs at 6.80 Å and in none at 7.30 Å. An element's sites are numbered as they come in the structure. The real crystal's pattern can be another.", "It isn't an altermagnet, since a translation takes one spin's atoms to the other's, which makes the two spins' bands the same at every k-point. None of the orders that were searched is one."]}}